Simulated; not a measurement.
{"material": "amorphous SiO₂/largely crystalline HfO₂ with an oxide layer of 75% Sc and 25% Mg", "family": "dipole layers between amorphous silica and largely crystalline hafnia", "design": {"dopant": "Mg", "codopant": "Sc", "share": 75}, "added_cations_1e14_per_cm2": {"Mg": 1.81, "Sc": 5.44}, "method": "Learned potentials made this structure. NEP89 quenched the two films, and PET-MAD relaxed them, and then, with every mass set to 25 u, melted the middle of the stack at 5000 K, held it at 3200 K for 4.5 ps, cooled it to 1400 K in 9 ps and then to 100 K, and relaxed it. r²SCAN at 500 eV (PAW, Γ point, dipole correction) then relaxed it for up to 12 steps, towards 0.12 eV/Å. Atoms tagged 0 stayed where the potentials put them, and those tagged 2 moved as one body. The undoped stacks' and crystalline oxides' values were calculated beforehand in the DFT code, with the same PAW files. A threshold shift is the vacuum step of a blank, which is the same stack with a layer of HfO₂, less this stack's.", "check_against_measurements": "This method missed its check: for six elements, differences between mean shifts were 0.32 V off, where 0.25 was allowed and predicting no change gives 0.44. That supports a large change's direction, and not its size. The other quantities are unchecked. Measured with Sc alone, in other stacks: −0.05 V for a whole film of its oxide, with fixed charge taken out (Adachi et al., ECS Transactions 11(4), 157, 2007).", "limits": "There is no silicon channel, gate metal or fixed charge, and the layer was put at the interface by hand. The potentials have no explicit long-range electrostatics. PET-MAD's energies favour large dipoles more than r²SCAN's do, so it probably exaggerates differences between layers. The slab's free faces can set its gap. The melt's height is fixed by an assumed volume for each oxide, which the added thickness mostly repeats.", "note": "This is one small glass. Its step scatters from glass to glass by 0.6 to 1.2 V, depending on the layer, so only the mean of many is a prediction. A state's shares are as the DFT code divides it among the atoms, and another division would give other shares.", "zero_of_the_shifts": "The blank only adds HfO₂ to HfO₂, which should shift nothing, yet its vacuum step lies 0.26 ± 0.05 V from that of the stack with no layer, for an unknown cause. So the zero of these shifts is unsure by about that much, and those from the blank were mostly more negative than the measured ones. This layer's mean shift is negative from the blank and positive from the stack with no layer, so the calculation doesn't show which way it moves a threshold.", "threshold_shift_of_all_cells_V": {"mean": -0.183, "standard_error": 0.07, "cells": 128, "mean_from_the_stack_with_no_layer": 0.082}, "r2SCAN": {"vacuum_step_hafnia_less_silica_eV": -1.606, "slab_gap_eV": 4.214, "highest_filled_state_shares": {"O": 0.93, "Si": 0.01, "Hf": 0.0, "Sc": 0.05, "Mg": 0.0}, "lowest_empty_state_shares": {"O": 0.39, "Si": 0.0, "Hf": 0.51, "Sc": 0.1, "Mg": 0.0}, "threshold_shift_V": -0.252, "largest_force_left_eV_per_angstrom": 1.809, "dopants": {"Mg": {"effective_coordination_number": 4.36, "oxygen_bond_angstrom": 2.034, "share_of_its_oxygens_on_Si": 0.22, "share_of_its_oxygens_on_Hf": 0.89}, "Sc": {"effective_coordination_number": 4.45, "oxygen_bond_angstrom": 2.05, "share_of_its_oxygens_on_Si": 0.36, "share_of_its_oxygens_on_Hf": 0.64}}, "Si_O_Si_bridges": 41, "oxygens_on_one_Si": 14, "O_O_bonds": 0}, "structure_from_the_learned_potentials": {"cell_angstrom": [10.5, 10.5, 29.0], "elements": "O O Si O Si O O O O O Si Si O O O O O O O Si O O Si O O O O O Si O O O O Si O Si O Si O O Si O O O Si O O O Si O Si Si Si Si Si O O O O O O O O O Si Si Si Si O Si O Si Hf O O O Hf Hf O O O O O O Hf Hf O O O O O O O O O O O O O O O Hf Hf O O Hf Hf O O Hf Hf O O O Hf O O Hf Hf Hf O Hf O O O O O Hf O O Hf Hf O Hf O O O O Hf Hf O O Hf Hf Sc O Sc O Sc O O O O O Sc O Mg O O O Mg Sc Sc", "tags": "0001001101111000001110110011010100000101011001001011111111001111100000001122122121212221211112212222221121111222212211221121211222112111121211121111111111111111111", "positions_angstrom": [[3.497, 2.172, 6.459], [4.709, 10.22, 8.786], [0.591, 2.062, 8.821], [7.434, 2.57, 9.495], [2.102, 1.363, 6.469], [1.678, 7.81, 5.361], [0.78, 1.909, 10.431], [5.811, 10.317, 13.39], [9.574, 1.588, 8.477], [8.75, 0.565, 10.688], [6.967, 4.036, 9.949], [9.514, 5.299, 11.573], [8.567, 9.302, 12.762], [1.025, 2.388, 5.803], [9.637, 4.157, 6.552], [4.038, 8.484, 6.013], [7.383, 0.137, 8.428], [5.687, 0.768, 6.619], [6.753, 7.492, 12.87], [4.149, 4.479, 11.265], [10.277, 6.001, 10.33], [10.448, 8.305, 9.094], [4.597, 1.007, 9.788], [8.169, 4.622, 10.901], [1.365, 6.654, 7.741], [8.922, 6.267, 8.172], [8.29, 7.74, 10.502], [2.331, 7.861, 10.011], [2.509, 8.99, 6.119], [9.784, 0.833, 13.828], [2.26, 10.498, 5.594], [3.135, 0.888, 10.456], [4.19, 7.248, 8.389], [8.236, 1.189, 9.296], [9.948, 6.637, 5.826], [6.011, 10.142, 7.76], [7.526, 5.428, 6.132], [3.864, 7.313, 9.957], [5.747, 3.474, 6.533], [9.748, 7.236, 17.949], [4.978, 2.168, 7.073], [2.151, 7.464, 16.921], [0.062, 4.308, 12.326], [4.911, 2.234, 8.716], [9.001, 5.64, 6.68], [6.958, 1.959, 13.421], [5.216, 6.1, 6.494], [1.629, 1.094, 8.017], [0.849, 4.613, 13.761], [0.963, 3.523, 8.18], [2.625, 8.932, 16.364], [9.422, 7.105, 9.487], [3.815, 3.648, 13.922], [2.221, 1.927, 11.287], [8.159, 7.777, 12.175], [3.77, 5.769, 10.436], [5.618, 3.945, 10.845], [1.595, 1.255, 12.617], [6.573, 4.87, 8.586], [2.074, 9.091, 7.671], [1.101, 10.288, 19.972], [5.557, 1.115, 11.121], [10.247, 4.12, 14.844], [0.686, 9.082, 12.103], [5.601, 1.336, 12.757], [6.244, 4.941, 6.979], [4.938, 7.596, 7.021], [1.471, 7.997, 8.667], [6.199, 8.6, 7.293], [1.042, 6.544, 6.142], [1.518, 5.007, 5.859], [0.704, 3.779, 6.578], [1.049, 6.285, 18.125], [4.396, 10.278, 19.964], [6.342, 6.449, 21.824], [9.842, 3.926, 21.634], [8.069, 0.578, 17.877], [8.092, 5.333, 22.116], [8.088, 9.212, 23.57], [2.475, 9.913, 17.734], [6.342, 3.924, 21.632], [9.56, 2.119, 18.367], [2.842, 6.448, 21.826], [8.121, 4.773, 19.822], [4.591, 5.334, 22.116], [1.09, 0.086, 22.102], [8.095, 6.774, 23.636], [4.365, 7.729, 19.16], [9.841, 1.205, 21.816], [4.683, 5.098, 19.909], [1.168, 7.725, 19.55], [8.296, 10.386, 19.867], [3.462, 7.945, 13.321], [4.589, 9.213, 23.574], [4.592, 6.773, 23.639], [1.017, 5.078, 19.934], [6.339, 9.177, 21.62], [4.59, 3.96, 23.585], [9.842, 6.451, 21.814], [4.59, 1.518, 23.631], [9.842, 9.18, 21.618], [6.342, 7.923, 23.207], [4.789, 1.092, 18.417], [2.804, 5.032, 18.025], [2.842, 9.174, 21.62], [6.261, 3.736, 19.559], [9.99, 3.721, 19.578], [1.108, 2.528, 19.754], [9.913, 10.087, 17.893], [1.09, 5.334, 22.115], [9.842, 7.921, 23.201], [1.092, 3.96, 23.587], [1.091, 1.517, 23.633], [6.261, 9.972, 18.118], [2.842, 7.923, 23.207], [2.841, 1.2, 21.815], [2.169, 3.614, 14.032], [2.829, 8.916, 19.57], [9.842, 2.667, 23.214], [6.341, 2.666, 23.212], [4.646, 3.942, 15.246], [7.883, 0.256, 14.098], [8.09, 3.959, 23.588], [6.753, 2.006, 18.658], [2.84, 3.924, 21.631], [2.897, 1.958, 18.186], [0.757, 1.677, 16.317], [4.59, 0.084, 22.1], [1.087, 6.772, 23.636], [6.341, 1.201, 21.818], [10.257, 0.208, 11.949], [1.036, 1.003, 18.307], [8.091, 1.518, 23.635], [2.859, 3.607, 19.48], [4.202, 8.874, 16.072], [6.391, 7.139, 17.334], [1.726, 9.491, 15.135], [1.09, 9.212, 23.573], [9.841, 3.04, 16.366], [8.091, 0.087, 22.101], [4.61, 2.579, 19.829], [10.148, 4.613, 17.715], [9.722, 8.821, 19.474], [2.841, 2.666, 23.21], [1.621, 8.016, 13.501], [4.895, 8.221, 10.724], [4.62, 6.078, 18.058], [4.204, 4.792, 12.843], [6.076, 8.877, 16.462], [6.157, 4.553, 17.72], [7.94, 7.754, 19.645], [8.07, 2.171, 16.153], [5.198, 1.447, 16.522], [1.224, 6.137, 13.922], [5.104, 8.503, 12.612], [4.286, 2.162, 13.278], [1.197, 0.867, 14.561], [9.119, 6.511, 12.604], [2.943, 3.362, 11.117], [7.707, 10.007, 15.928], [6.168, 8.752, 19.693], [7.993, 6.379, 18.294], [6.121, 3.048, 16.156]]}, "structure_after_r2SCAN": {"cell_angstrom": [10.5, 10.5, 29.0], "elements": "O O Si O Si O O O O O Si Si O O O O O O O Si O O Si O O O O O Si O O O O Si O Si O Si O O Si O O O Si O O O Si O Si Si Si Si Si O O O O O O O O O Si Si Si Si O Si O Si Hf O O O Hf Hf O O O O O O Hf Hf O O O O O O O O O O O O O O O Hf Hf O O Hf Hf O O Hf Hf O O O Hf O O Hf Hf Hf O Hf O O O O O Hf O O Hf Hf O Hf O O O O Hf Hf O O Hf Hf Sc O Sc O Sc O O O O O Sc O Mg O O O Mg Sc Sc", "tags": "0001001101111000001110110011010100000101011001001011111111001111100000001122122121212221211112212222221121111222212211221121211222112111121211121111111111111111111", "positions_angstrom": [[3.497, 2.172, 6.459], [4.709, 10.22, 8.786], [0.591, 2.062, 8.821], [7.44, 2.571, 9.476], [2.102, 1.363, 6.469], [1.678, 7.81, 5.361], [0.771, 1.888, 10.425], [5.681, 10.017, 13.089], [9.574, 1.588, 8.477], [8.709, 0.579, 10.693], [6.962, 4.025, 9.93], [9.56, 5.225, 11.494], [8.604, 9.163, 12.507], [1.025, 2.388, 5.803], [9.637, 4.157, 6.552], [4.038, 8.484, 6.013], [7.383, 0.137, 8.428], [5.687, 0.768, 6.619], [6.832, 7.371, 13.096], [4.143, 4.42, 11.266], [10.326, 6.005, 10.297], [10.448, 8.305, 9.094], [4.575, 1.004, 9.754], [8.179, 4.608, 10.875], [1.365, 6.654, 7.741], [8.922, 6.267, 8.172], [8.216, 7.576, 10.479], [2.354, 7.881, 10.006], [2.509, 8.99, 6.119], [9.636, 0.707, 13.715], [2.26, 10.498, 5.594], [3.123, 0.838, 10.434], [4.19, 7.248, 8.389], [8.236, 1.189, 9.296], [9.948, 6.637, 5.826], [6.011, 10.142, 7.76], [7.526, 5.428, 6.132], [3.88, 7.257, 9.98], [5.747, 3.474, 6.533], [10.018, 5.911, 17.258], [4.978, 2.168, 7.073], [2.775, 6.299, 16.498], [0.174, 4.25, 12.146], [4.911, 2.234, 8.716], [9.001, 5.64, 6.68], [6.763, 1.706, 13.489], [5.216, 6.1, 6.494], [1.629, 1.094, 8.017], [0.724, 4.195, 13.739], [0.963, 3.523, 8.18], [3.144, 7.723, 15.77], [9.422, 7.083, 9.466], [3.795, 3.422, 13.914], [2.211, 1.863, 11.277], [8.139, 7.637, 12.146], [3.722, 5.69, 10.412], [5.627, 3.944, 10.834], [1.578, 1.143, 12.573], [6.573, 4.87, 8.586], [2.074, 9.091, 7.671], [1.4, 8.935, 19.238], [5.564, 1.141, 11.039], [10.05, 3.298, 14.436], [0.76, 9.156, 12.515], [5.48, 1.099, 12.666], [6.244, 4.941, 6.979], [4.938, 7.596, 7.021], [1.471, 7.997, 8.667], [6.199, 8.6, 7.293], [1.042, 6.544, 6.142], [1.518, 5.007, 5.859], [0.704, 3.779, 6.578], [1.336, 4.993, 17.434], [4.675, 8.935, 19.305], [6.571, 5.05, 21.127], [10.071, 2.528, 20.937], [8.245, -0.704, 17.353], [8.321, 3.935, 21.419], [8.317, 7.814, 22.873], [3.191, 8.744, 17.1], [6.571, 2.526, 20.935], [9.761, 0.826, 17.656], [3.071, 5.05, 21.129], [8.358, 3.443, 19.179], [4.82, 3.936, 21.419], [1.319, -1.312, 21.405], [8.324, 5.375, 22.939], [4.708, 6.352, 18.475], [10.07, -0.193, 21.119], [4.864, 3.714, 19.2], [1.426, 6.394, 18.864], [8.469, 8.988, 19.208], [3.16, 7.151, 12.619], [4.818, 7.815, 22.877], [4.821, 5.375, 22.942], [1.238, 3.776, 19.246], [6.568, 7.778, 20.924], [4.819, 2.561, 22.888], [10.071, 5.053, 21.117], [4.819, 0.12, 22.934], [10.071, 7.781, 20.922], [6.572, 6.525, 22.51], [4.921, -0.236, 17.667], [3.002, 3.751, 17.36], [3.071, 7.776, 20.923], [6.465, 2.398, 18.918], [10.2, 2.429, 18.864], [1.301, 1.211, 19.095], [10.149, 8.792, 17.255], [1.32, 3.936, 21.418], [10.071, 6.523, 22.504], [1.321, 2.562, 22.89], [1.32, 0.119, 22.936], [6.399, 8.656, 17.294], [3.071, 6.524, 22.51], [3.07, -0.198, 21.118], [2.174, 3.425, 13.996], [3.164, 7.529, 18.848], [10.071, 1.269, 22.517], [6.57, 1.268, 22.516], [4.66, 3.615, 15.252], [7.732, -0.163, 13.979], [8.319, 2.561, 22.892], [6.948, 0.636, 18.134], [3.069, 2.526, 20.934], [3.062, 0.725, 17.475], [1.018, 0.52, 15.705], [4.819, -1.314, 21.403], [1.316, 5.374, 22.939], [6.57, -0.197, 21.121], [10.231, 0.19, 11.907], [1.247, -0.253, 17.666], [8.32, 0.119, 22.938], [3.072, 2.312, 18.79], [4.609, 7.715, 15.01], [6.689, 5.85, 16.496], [2.02, 8.394, 14.804], [1.319, 7.814, 22.876], [10.002, 1.769, 15.599], [8.32, -1.311, 21.404], [4.786, 1.229, 19.09], [10.44, 3.299, 17.05], [9.986, 7.442, 18.754], [3.07, 1.268, 22.513], [1.388, 7.282, 13.158], [5.012, 8.033, 10.796], [4.845, 4.75, 17.22], [4.256, 4.586, 12.874], [6.524, 7.528, 15.575], [6.571, 3.395, 17.166], [8.168, 6.42, 18.877], [8.073, 1.117, 15.69], [5.398, 0.573, 15.866], [0.918, 5.683, 14.323], [4.896, 8.021, 12.762], [4.194, 1.924, 13.245], [1.557, -0.325, 14.059], [9.219, 6.447, 12.562], [2.949, 3.291, 11.112], [7.961, 9.019, 15.364], [6.422, 7.465, 18.945], [8.222, 5.015, 17.547], [6.212, 2.242, 15.514]]}, "run_times": ["melt and quench of 2 cells with the learned potential PET-MAD, 64 runs (163 atoms): 2,967 to 6,470 s each on 4 vCPUs (AMD EPYC, Intel Xeon).", "r²SCAN relaxation, 128 runs (163 atoms): 99 to 826 s each on 16 vCPUs (AMD EPYC, Intel Xeon).", "HSE06 single point, 4 runs (163 atoms): 669 to 952 s each on 16 vCPUs (Intel Xeon)."]}